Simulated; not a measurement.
{"formula": "Ti3Fe2Co", "space_group": "P4/mmm", "property": "Bader charges", "method": {"name": "r²SCAN, with Bader's analysis of the density", "program": "our DFT code", "known_error": "In our tests on over 100 crystals, our DFT code's and VASP's mean charges of an element differed by 0.01 e in the median, and by about 0.3 e at most, in perchlorates, where our DFT code's match a calculation with all the electrons."}, "notes": ["A Bader charge is not an oxidation state: in a salt it's usually smaller, and in an alloy it also counts how the atoms share the space.", "Our own script averages the atoms' charges, and gives any maximum of the density on a bond between two like atoms of a non-metal or metalloid to those atoms.", "Electrons between the atoms, as in an electride, count as an atom's unless the density has a maximum there.", "The remaining notes are on the crystal's structure and ground state.", "r²SCAN puts the magnetic metals Cr, Fe and Co too low in energy beside many of their compounds, so one that has been made can seem unstable, most of all where that element is among its competing phases.", "r²SCAN can give a metal moments that are too large, or that the real one lacks, and can choose the wrong order."], "structure": {"cell": {"a": 2.968, "c": 8.956}, "sites": [["Ti", "1a", 0, 0, 0], ["Ti", "2g", 0, 0, 0.3301], ["Fe", "2h", 0.5, 0.5, 0.1677], ["Co", "1d", 0.5, 0.5, 0.5]], "relaxed_in": "r²SCAN", "starting_structure": "a calculated one from the Alexandria database"}, "values": {"mean_charges_e": {"Ti": 1.28, "Fe": -1.28, "Co": -1.27}, "mean_basin_volumes_Å3": {"Ti": 9.8, "Fe": 16.4, "Co": 16.6}}, "ground_state": {"method": "r²SCAN", "program": "our DFT code", "energy_above_hull_meV_per_atom": 7, "magnetic_order": "ferrimagnetic"}, "run_times": {"this_property": ["Our DFT code, r²SCAN single point with Bader charges (6 atoms, 1,152 k-points, spin-polarised): 92 s on 4 vCPUs (AMD EPYC)."]}}